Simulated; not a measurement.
{"formula": "HgCd4O5", "space_group": "I4/m", "property": "band gap", "method": {"name": "HSE06, without phonons or spin–orbit coupling, but for the values that name the coupling", "program": "dft", "known_error": "In our tests HSE06 closed several narrow gaps, of up to 0.3 eV, and an optical one of 0.75 eV. A zero can also be false where the real crystal has a lower symmetry."}, "notes": ["The calculation keeps the crystal's symmetry, so it could miss a gap that needs orbitals or charges to order, or atoms to pair."], "values": {"band_gap_eV": 0.0, "band_gap_with_spin_orbit_eV": 0.0}, "structure": {"cell": {"a": 7.514, "c": 4.711}, "sites": [["Hg", "2a", 0, 0, 0], ["Cd", "8h", 0.1989, 0.3969, 0], ["O", "2b", 0, 0, 0.5], ["O", "8h", 0.1061, 0.6912, 0]], "relaxed_in": "r²SCAN", "starting_structure": "a calculated one from the Alexandria database"}, "ground_state": {"method": "r²SCAN", "program": "dft", "energy_above_hull_meV_per_atom": 46, "band_gap_eV": 0.0, "band_gap_with_spin_orbit_eV": 0.0, "magnetic_order": "none"}, "notes_on_the_results": {"notes": ["The bands touch, cross or nearly do, so any gap is under 0.05 eV.", "The band edges aren't followed once the gap has closed, so how far the bands overlap or have crossed is unknown.", "When HSE06 is made self-consistent with spin–orbit coupling, any gap is still under 0.05 eV."]}, "run_times": {"this_property": ["HSE06 single point with band energies (10 atoms, 6×6×6 k-mesh, bands at 2 k-points): 75 s on 16 vCPUs (AMD EPYC).", "HSE06+SOC single point with band energies (10 atoms, 6×6×6 k-mesh, bands at 1 k-point): 3.9 min on 32 vCPUs (AMD EPYC).", "Together these used 2.4 vCPU-hours."]}}